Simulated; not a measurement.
{"material": "amorphous Nb₀.₆Ga₀.₄O₂.₁ on GaN", "family": "amorphous insulators on GaN and silicon carbide", "design": {"channel": "GaN", "host": "Nb", "guest": "Ga", "share": 0.4, "nitrogen": 0}, "what": "one periodic stack of amorphous Nb₀.₆Ga₀.₄O₂.₁ and GaN(0001), with two interfaces", "formula": "Ga134Nb22H18N120O85", "method": "Quenched from the melt with the learned potential PET-MAD, and partly relaxed in r²SCAN with the channel's inner planes held. The barriers use this stack's line-up, HSE06 edges for the channel, and dielectric-dependent PBE0 edges for the vibrating glass. The channel is two mirrored halves, whose backs are capped with hydrogen and face each other across a gap.", "check_against_measurements": {"summary": "Barriers for holes were compared with 18 photoemission values from three groups, mostly of simple oxides on GaN. A change of insulator within one group's values was 0.63 eV off, against 1.03 eV for predicting no change, but among the metal oxides alone it was hardly better than predicting no change. Barriers for electrons failed the same check (1.6 eV off, no better than no change), and oxynitrides, the interface's own dipole and the other properties are unchecked.", "properties": {"barrier for holes": {"bar": "missed, with an error in a change of 0.63 eV, where 0.5 was allowed and predicting no change gives 1.03", "least_change_taken_as_resolved": "0.65 eV"}}, "failed": {"barrier for electrons": "an error in a change of 1.63 eV, against a bar of 0.50 and 1.60 for predicting no change"}}, "known_limit": "Against 12 measured cases on GaN and SiC, ten of this method's conduction edges were within about 0.8 eV, as often high as low. MgO's was about 3 eV too low, and that of an oxide of Al and Ti 1.5 eV too high. So a change in the barrier for electrons between insulators was no better than predicting none.", "caveats": ["By our own rule, a cell is partly crystallised if its cations' strongest Bragg peak is over half a perfect crystal's. Glassy ones have 0.15 to 0.4 of it, and some lie between.", "The hybrid's gaps of these glasses can miss those of real films by about 2 eV either way. Silica's is 9.9 eV against a measured 8.9 (Afanas'ev and Stesmans, 2000), and MgO's barriers on GaN are 2.3 eV for holes and 0.1 for electrons, against a measured 1.2 and 2.8 (Supardan and colleagues, 2019)."], "quench_ps": 13.8, "partly_crystallised": false, "strongest_bragg_peak_of_the_cations": 0.35, "barriers_ev": {"electrons": 0.951, "holes": 1.446}, "r2scan_gap_at_one_k_point_ev": 2.407, "largest_force_left_ev_angstrom": 0.087, "structure_from_learned_potential": {"lattice_angstrom": [[9.567, 5.524, 0.0], [-9.567, 5.524, 0.0], [0.0, 0.0, 48.846]], "sites_fractional": [["Ga", 0.9909, 0.4978, 0.5758], ["Ga", 0.1635, 0.8313, 0.5741], ["Ga", 0.0003, 0.0046, 0.5762], ["Ga", 0.1703, 0.3362, 0.5743], ["Ga", 0.3244, 0.6646, 0.5729], ["Ga", 0.3264, 0.163, 0.5739], ["Ga", 0.4962, 0.5079, 0.5728], ["Ga", 0.6676, 0.8348, 0.5748], ["Ga", 0.4979, 0.001, 0.5727], ["Ga", 0.6591, 0.3319, 0.5732], ["Ga", 0.8239, 0.6584, 0.5761], ["Ga", 0.8348, 0.1711, 0.5739], ["N", 0.1562, 0.6632, 0.5606], ["N", 0.3286, 0.998, 0.5604], ["N", 0.1636, 0.1673, 0.561], ["N", 0.3284, 0.5014, 0.5595], ["N", 0.4977, 0.8318, 0.5621], ["N", 0.4922, 0.3352, 0.5618], ["N", 0.6671, 0.6699, 0.5605], ["N", 0.8333, 0.0026, 0.5615], ["N", 0.6663, 0.1678, 0.5608], ["N", 0.8275, 0.4971, 0.5609], ["N", 0.9939, 0.832, 0.5638], ["N", 0.003, 0.3377, 0.5619], ["Ga", 0.1646, 0.6657, 0.5211], ["Ga", 0.3322, 0.9995, 0.5209], ["Ga", 0.1658, 0.1666, 0.5213], ["Ga", 0.3324, 0.4997, 0.5205], ["Ga", 0.5002, 0.8328, 0.5215], ["Ga", 0.4987, 0.3336, 0.5214], ["Ga", 0.6675, 0.6675, 0.5212], ["Ga", 0.8338, 0.0004, 0.5217], ["Ga", 0.6673, 0.167, 0.521], ["Ga", 0.8333, 0.5002, 0.5213], ["Ga", 0.9986, 0.8331, 0.5225], ["Ga", 0.001, 0.3346, 0.5217], ["N", 0.0, 0.5, 0.5081], ["N", 0.1667, 0.8333, 0.5081], ["N", 0.0, 0.0, 0.5081], ["N", 0.1667, 0.3333, 0.5081], ["N", 0.3333, 0.6667, 0.5081], ["N", 0.3333, 0.1667, 0.5081], ["N", 0.5, 0.5, 0.5081], ["N", 0.6667, 0.8333, 0.5081], ["N", 0.5, 0.0, 0.5081], ["N", 0.6667, 0.3333, 0.5081], ["N", 0.8333, 0.6667, 0.5081], ["N", 0.8333, 0.1667, 0.5081], ["Ga", 0.0, 0.5, 0.4681], ["Ga", 0.1667, 0.8333, 0.4681], ["Ga", 0.0, 0.0, 0.4681], ["Ga", 0.1667, 0.3333, 0.4681], ["Ga", 0.3333, 0.6667, 0.4681], ["Ga", 0.3333, 0.1667, 0.4681], ["Ga", 0.5, 0.5, 0.4681], ["Ga", 0.6667, 0.8333, 0.4681], ["Ga", 0.5, 0.0, 0.4681], ["Ga", 0.6667, 0.3333, 0.4681], ["Ga", 0.8333, 0.6667, 0.4681], ["Ga", 0.8333, 0.1667, 0.4681], ["N", 0.1667, 0.6667, 0.455], ["N", 0.3333, 1.0, 0.455], ["N", 0.1667, 0.1667, 0.455], ["N", 0.3333, 0.5, 0.455], ["N", 0.5, 0.8333, 0.455], ["N", 0.5, 0.3333, 0.455], ["N", 0.6667, 0.6667, 0.455], ["N", 0.8333, 1.0, 0.455], ["N", 0.6667, 0.1667, 0.455], ["N", 0.8333, 0.5, 0.455], ["N", 0.0, 0.8333, 0.455], ["N", 1.0, 0.3333, 0.455], ["Ga", 0.1667, 0.6667, 0.4149], ["Ga", 0.3333, 1.0, 0.4149], ["Ga", 0.1667, 0.1667, 0.4149], ["Ga", 0.3333, 0.5, 0.4149], ["Ga", 0.5, 0.8333, 0.4149], ["Ga", 0.5, 0.3333, 0.4149], ["Ga", 0.6667, 0.6667, 0.4149], ["Ga", 0.8333, 1.0, 0.4149], ["Ga", 0.6667, 0.1667, 0.4149], ["Ga", 0.8333, 0.5, 0.4149], ["Ga", 0.0, 0.8333, 0.4149], ["Ga", 1.0, 0.3333, 0.4149], ["N", 0.0, 0.5, 0.4018], ["N", 0.1667, 0.8333, 0.4018], ["N", 0.0, 0.0, 0.4018], ["N", 0.1667, 0.3333, 0.4018], ["N", 0.3333, 0.6667, 0.4018], ["N", 0.3333, 0.1667, 0.4018], ["N", 0.5, 0.5, 0.4018], ["N", 0.6667, 0.8333, 0.4018], ["N", 0.5, 0.0, 0.4018], ["N", 0.6667, 0.3333, 0.4018], ["N", 0.8333, 0.6667, 0.4018], ["N", 0.8333, 0.1667, 0.4018], ["Ga", 0.0, 0.5, 0.3617], ["Ga", 0.1667, 0.8333, 0.3617], ["Ga", 0.0, 0.0, 0.3617], ["Ga", 0.1667, 0.3333, 0.3617], ["Ga", 0.3333, 0.6667, 0.3617], ["Ga", 0.3333, 0.1667, 0.3617], ["Ga", 0.5, 0.5, 0.3617], ["Ga", 0.6667, 0.8333, 0.3617], ["Ga", 0.5, 0.0, 0.3617], ["Ga", 0.6667, 0.3333, 0.3617], ["Ga", 0.8333, 0.6667, 0.3617], ["Ga", 0.8333, 0.1667, 0.3617], ["N", 0.1667, 0.6667, 0.3486], ["N", 0.3333, 1.0, 0.3486], ["N", 0.1667, 0.1667, 0.3486], ["N", 0.3333, 0.5, 0.3486], ["N", 0.5, 0.8333, 0.3486], ["N", 0.5, 0.3333, 0.3486], ["N", 0.6667, 0.6667, 0.3486], ["N", 0.8333, 1.0, 0.3486], ["N", 0.6667, 0.1667, 0.3486], ["N", 0.8333, 0.5, 0.3486], ["N", 0.0, 0.8333, 0.3486], ["N", 1.0, 0.3333, 0.3486], ["H", 0.3333, 1.0, 0.3277], ["H", 0.1667, 0.1667, 0.3277], ["H", 0.3333, 0.5, 0.3277], ["H", 0.5, 0.8333, 0.3277], ["H", 0.6667, 0.6667, 0.3277], ["H", 0.6667, 0.1667, 0.3277], ["H", 0.8333, 0.5, 0.3277], ["H", 0.0, 0.8333, 0.3277], ["H", 1.0, 0.3333, 0.3277], ["Ga", 0.0006, 0.5026, 0.0002], ["Ga", 0.1663, 0.8369, 0.9983], ["Ga", 0.0007, 0.0043, 0.0021], ["Ga", 0.1718, 0.336, 0.9996], ["Ga", 0.34, 0.6732, 0.0001], ["Ga", 0.3367, 0.1688, 0.9985], ["Ga", 0.5004, 0.4976, 0.0015], ["Ga", 0.6693, 0.8316, 0.0016], ["Ga", 0.5074, 0.0018, 0.9994], ["Ga", 0.6691, 0.337, 0.0019], ["Ga", 0.8308, 0.6657, 0.9987], ["Ga", 0.8373, 0.1684, 0.9992], ["N", 0.1693, 0.6708, 0.0116], ["N", 0.3365, 0.9994, 0.0114], ["N", 0.1708, 0.1699, 0.0132], ["N", 0.3354, 0.504, 0.013], ["N", 0.5049, 0.8368, 0.0142], ["N", 0.5009, 0.3322, 0.0143], ["N", 0.6677, 0.6647, 0.0139], ["N", 0.8321, 0.0017, 0.014], ["N", 0.6714, 0.1701, 0.013], ["N", 0.8358, 0.5042, 0.0137], ["N", 0.9983, 0.8334, 0.0122], ["N", 0.004, 0.3363, 0.0122], ["Ga", 0.1674, 0.6677, 0.0525], ["Ga", 0.334, 0.0001, 0.0522], ["Ga", 0.1682, 0.1678, 0.0531], ["Ga", 0.3337, 0.5007, 0.053], ["Ga", 0.5008, 0.8341, 0.0535], ["Ga", 0.4997, 0.3327, 0.0535], ["Ga", 0.6672, 0.6662, 0.0534], ["Ga", 0.8327, 0.0004, 0.0535], ["Ga", 0.6673, 0.1667, 0.053], ["Ga", 0.8336, 0.5009, 0.0533], ["Ga", 0.9995, 0.8326, 0.0527], ["Ga", 0.0005, 0.3335, 0.0527], ["N", 0.0, 0.5, 0.0663], ["N", 0.1667, 0.8333, 0.0663], ["N", 0.0, 0.0, 0.0663], ["N", 0.1667, 0.3333, 0.0663], ["N", 0.3333, 0.6667, 0.0663], ["N", 0.3333, 0.1667, 0.0663], ["N", 0.5, 0.5, 0.0663], ["N", 0.6667, 0.8333, 0.0663], ["N", 0.5, 0.0, 0.0663], ["N", 0.6667, 0.3333, 0.0663], ["N", 0.8333, 0.6667, 0.0663], ["N", 0.8333, 0.1667, 0.0663], ["Ga", 0.0, 0.5, 0.1063], ["Ga", 0.1667, 0.8333, 0.1063], ["Ga", 0.0, 0.0, 0.1063], ["Ga", 0.1667, 0.3333, 0.1063], ["Ga", 0.3333, 0.6667, 0.1063], ["Ga", 0.3333, 0.1667, 0.1063], ["Ga", 0.5, 0.5, 0.1063], ["Ga", 0.6667, 0.8333, 0.1063], ["Ga", 0.5, 0.0, 0.1063], ["Ga", 0.6667, 0.3333, 0.1063], ["Ga", 0.8333, 0.6667, 0.1063], ["Ga", 0.8333, 0.1667, 0.1063], ["N", 0.1667, 0.6667, 0.1194], ["N", 0.3333, 1.0, 0.1194], ["N", 0.1667, 0.1667, 0.1194], ["N", 0.3333, 0.5, 0.1194], ["N", 0.5, 0.8333, 0.1194], ["N", 0.5, 0.3333, 0.1194], ["N", 0.6667, 0.6667, 0.1194], ["N", 0.8333, 1.0, 0.1194], ["N", 0.6667, 0.1667, 0.1194], ["N", 0.8333, 0.5, 0.1194], ["N", 0.0, 0.8333, 0.1194], ["N", 1.0, 0.3333, 0.1194], ["Ga", 0.1667, 0.6667, 0.1595], ["Ga", 0.3333, 1.0, 0.1595], ["Ga", 0.1667, 0.1667, 0.1595], ["Ga", 0.3333, 0.5, 0.1595], ["Ga", 0.5, 0.8333, 0.1595], ["Ga", 0.5, 0.3333, 0.1595], ["Ga", 0.6667, 0.6667, 0.1595], ["Ga", 0.8333, 1.0, 0.1595], ["Ga", 0.6667, 0.1667, 0.1595], ["Ga", 0.8333, 0.5, 0.1595], ["Ga", 0.0, 0.8333, 0.1595], ["Ga", 1.0, 0.3333, 0.1595], ["N", 0.0, 0.5, 0.1726], ["N", 0.1667, 0.8333, 0.1726], ["N", 0.0, 0.0, 0.1726], ["N", 0.1667, 0.3333, 0.1726], ["N", 0.3333, 0.6667, 0.1726], ["N", 0.3333, 0.1667, 0.1726], ["N", 0.5, 0.5, 0.1726], ["N", 0.6667, 0.8333, 0.1726], ["N", 0.5, 0.0, 0.1726], ["N", 0.6667, 0.3333, 0.1726], ["N", 0.8333, 0.6667, 0.1726], ["N", 0.8333, 0.1667, 0.1726], ["Ga", 0.0, 0.5, 0.2127], ["Ga", 0.1667, 0.8333, 0.2127], ["Ga", 0.0, 0.0, 0.2127], ["Ga", 0.1667, 0.3333, 0.2127], ["Ga", 0.3333, 0.6667, 0.2127], ["Ga", 0.3333, 0.1667, 0.2127], ["Ga", 0.5, 0.5, 0.2127], ["Ga", 0.6667, 0.8333, 0.2127], ["Ga", 0.5, 0.0, 0.2127], ["Ga", 0.6667, 0.3333, 0.2127], ["Ga", 0.8333, 0.6667, 0.2127], ["Ga", 0.8333, 0.1667, 0.2127], ["N", 0.1667, 0.6667, 0.2258], ["N", 0.3333, 1.0, 0.2258], ["N", 0.1667, 0.1667, 0.2258], ["N", 0.3333, 0.5, 0.2258], ["N", 0.5, 0.8333, 0.2258], ["N", 0.5, 0.3333, 0.2258], ["N", 0.6667, 0.6667, 0.2258], ["N", 0.8333, 1.0, 0.2258], ["N", 0.6667, 0.1667, 0.2258], ["N", 0.8333, 0.5, 0.2258], ["N", 0.0, 0.8333, 0.2258], ["N", 1.0, 0.3333, 0.2258], ["H", 0.3333, 1.0, 0.2467], ["H", 0.1667, 0.1667, 0.2467], ["H", 0.3333, 0.5, 0.2467], ["H", 0.5, 0.8333, 0.2467], ["H", 0.6667, 0.6667, 0.2467], ["H", 0.6667, 0.1667, 0.2467], ["H", 0.8333, 0.5, 0.2467], ["H", 0.0, 0.8333, 0.2467], ["H", 1.0, 0.3333, 0.2467], ["Ga", 0.9937, 0.3459, 0.6334], ["Nb", 0.2193, 0.7397, 0.6415], ["O", 0.7296, 0.9864, 0.9229], ["O", 0.2114, 0.751, 0.8066], ["O", 0.9365, 0.4588, 0.6132], ["O", 0.4337, 0.8505, 0.9085], ["O", 0.5645, 0.008, 0.9624], ["O", 0.8589, 0.1814, 0.6114], ["O", 0.6738, 0.3393, 0.9635], ["O", 0.1705, 0.4733, 0.8154], ["O", 0.3463, 0.1819, 0.9619], ["Nb", 0.8514, 0.509, 0.9367], ["O", 0.5382, 0.3804, 0.7926], ["Nb", 0.0889, 0.8614, 0.9251], ["O", 0.916, 0.8265, 0.7064], ["O", 0.5398, 0.6847, 0.9205], ["Nb", 0.7536, 0.1832, 0.8516], ["O", 0.7712, 0.0372, 0.6619], ["O", 0.12, 0.0311, 0.6639], ["O", 0.9766, 0.9406, 0.9187], ["O", 0.0584, 0.1593, 0.8506], ["O", 0.1385, 0.8543, 0.9607], ["Ga", 0.8897, 0.9017, 0.7935], ["O", 0.271, 0.6342, 0.6094], ["O", 0.9485, 0.3218, 0.8542], ["Nb", 0.3228, 0.9305, 0.8253], ["O", 0.4654, 0.8375, 0.8127], ["Ga", 0.519, 0.4128, 0.8871], ["O", 0.4902, 0.581, 0.6069], ["O", 0.1936, 0.3647, 0.9618], ["O", 0.6719, 0.2605, 0.8318], ["Nb", 0.5991, 0.8057, 0.8313], ["Nb", 0.135, 0.3509, 0.8469], ["O", 0.162, 0.7981, 0.6115], ["O", 0.5374, 0.5918, 0.6555], ["Nb", 0.3045, 0.6483, 0.8005], ["O", 0.6873, 0.4696, 0.6632], ["O", 0.0533, 0.0491, 0.7946], ["Ga", 0.4701, 0.4421, 0.8212], ["O", 0.8157, 0.3464, 0.9208], ["O", 0.327, 0.9319, 0.655], ["O", 0.7137, 0.0095, 0.8366], ["O", 0.7661, 0.5959, 0.6117], ["O", 0.7087, 0.4415, 0.738], ["O", 0.021, 0.314, 0.7027], ["O", 0.5328, 0.7415, 0.8659], ["Ga", 0.6386, 0.6313, 0.9442], ["O", 0.7111, 0.2288, 0.7757], ["O", 0.5546, 0.4947, 0.8547], ["O", 0.482, 0.0133, 0.6095], ["O", 0.2584, 0.4517, 0.8748], ["Nb", 0.3575, 0.558, 0.6361], ["O", 0.1464, 0.5143, 0.6523], ["Ga", 0.1768, 0.4424, 0.6861], ["O", 0.7129, 0.1898, 0.7102], ["Nb", 0.7587, 0.8432, 0.7271], ["Nb", 0.9125, 0.0699, 0.9349], ["O", 0.2547, 0.6977, 0.8638], ["O", 0.979, 0.6711, 0.9146], ["O", 0.4499, 0.5073, 0.7561], ["Nb", 0.9922, 0.8423, 0.6725], ["O", 0.1934, 0.9793, 0.8366], ["O", 0.844, 0.179, 0.9607], ["O", 0.4575, 0.3792, 0.7081], ["Nb", 0.4485, 0.6433, 0.7342], ["O", 0.4469, 0.2224, 0.8777], ["O", 0.826, 0.8279, 0.7604], ["O", 0.7576, 0.8026, 0.8182], ["O", 0.6178, 0.3006, 0.6103], ["O", 0.8376, 0.0268, 0.7143], ["O", 0.0443, 0.2308, 0.9145], ["O", 0.67, 0.8037, 0.964], ["O", 0.0366, 0.2184, 0.6522], ["O", 0.8452, 0.8035, 0.6512], ["O", 0.2923, 0.1273, 0.6113], ["O", 0.5999, 0.2007, 0.6557], ["Nb", 0.7476, 0.3854, 0.6395], ["O", 0.3104, 0.5798, 0.7076], ["Ga", 0.5878, 0.2441, 0.7975], ["O", 0.4624, 0.613, 0.8138], ["O", 0.2132, 0.3529, 0.6124], ["Ga", 0.6906, 0.1897, 0.9446], ["Ga", 0.1566, 0.1151, 0.8254], ["O", 0.3862, 0.7258, 0.9637], ["Nb", 0.437, 0.1029, 0.6362], ["O", 0.4775, 0.2009, 0.7471], ["Ga", 0.4965, 0.4214, 0.6725], ["Nb", 0.3584, 0.6751, 0.8873], ["Nb", 0.8442, 0.1716, 0.69], ["Ga", 0.498, 0.3205, 0.9451], ["O", 0.4319, 0.9755, 0.8571], ["O", 0.0169, 0.0477, 0.6138], ["O", 0.422, 0.0722, 0.802], ["Nb", 0.4492, 0.0734, 0.8917], ["O", 0.2393, 0.5584, 0.9184], ["O", 0.2901, 0.3969, 0.6633], ["O", 0.8613, 0.3295, 0.6605], ["O", 0.8031, 0.6426, 0.96], ["O", 0.5061, 0.4811, 0.964], ["O", 0.9867, 0.0432, 0.9663], ["O", 0.9736, 0.5201, 0.9632], ["Ga", 0.6729, 0.2489, 0.7414], ["Nb", 0.5253, 0.3848, 0.7435], ["O", 0.3866, 0.2502, 0.6529], ["O", 0.7121, 0.8512, 0.6122], ["Nb", 0.5339, 0.8355, 0.9406], ["O", 0.6412, 0.4741, 0.9189], ["O", 0.3733, 0.3601, 0.9147], ["Nb", 0.2219, 0.385, 0.925], ["O", 0.6578, 0.1368, 0.8838], ["O", 0.0672, 0.7196, 0.6652], ["O", 0.3861, 0.7233, 0.6528], ["O", 0.5295, 0.1659, 0.9253], ["O", 0.2509, 0.9565, 0.9043], ["Ga", 0.6821, 0.682, 0.6297], ["O", 0.3185, 0.6496, 0.7636], ["Nb", 0.1898, 0.1959, 0.6397], ["O", 0.5853, 0.8345, 0.7412], ["O", 0.2803, 0.3088, 0.8255], ["O", 0.6171, 0.6672, 0.7136], ["Ga", 0.8457, 0.0234, 0.6292]]}, "structure_after_r2scan": {"lattice_angstrom": [[9.567, 5.524, 0.0], [-9.567, 5.524, 0.0], [0.0, 0.0, 48.846]], "sites_fractional": [["Ga", 0.9923, 0.4957, 0.5759], ["Ga", 0.1653, 0.8297, 0.5746], ["Ga", 0.0028, 0.0035, 0.5764], ["Ga", 0.1697, 0.3355, 0.5745], ["Ga", 0.3265, 0.6633, 0.5732], ["Ga", 0.3281, 0.162, 0.574], ["Ga", 0.4975, 0.5057, 0.5726], ["Ga", 0.67, 0.8329, 0.575], ["Ga", 0.4994, 0.9998, 0.5725], ["Ga", 0.6614, 0.3309, 0.5736], ["Ga", 0.826, 0.6577, 0.5758], ["Ga", 0.836, 0.1688, 0.5742], ["N", 0.1585, 0.6618, 0.561], ["N", 0.3296, 0.997, 0.5606], ["N", 0.1655, 0.1673, 0.5613], ["N", 0.3294, 0.4999, 0.5598], ["N", 0.4998, 0.8305, 0.5622], ["N", 0.4945, 0.3336, 0.5619], ["N", 0.6676, 0.668, 0.5605], ["N", 0.8352, 0.0008, 0.5617], ["N", 0.668, 0.1667, 0.5609], ["N", 0.8294, 0.4957, 0.561], ["N", 0.9965, 0.8313, 0.5638], ["N", 0.0027, 0.3357, 0.5617], ["Ga", 0.1648, 0.6656, 0.5213], ["Ga", 0.3323, 0.9994, 0.521], ["Ga", 0.1661, 0.1668, 0.5215], ["Ga", 0.3323, 0.4996, 0.5206], ["Ga", 0.5005, 0.8326, 0.5216], ["Ga", 0.4991, 0.3334, 0.5214], ["Ga", 0.6676, 0.6674, 0.5211], ["Ga", 0.834, 0.0002, 0.5217], ["Ga", 0.6677, 0.1671, 0.5211], ["Ga", 0.8335, 0.4999, 0.5214], ["Ga", 0.9991, 0.8331, 0.5225], ["Ga", 0.0009, 0.3344, 0.5217], ["N", 0.0, 0.5, 0.5081], ["N", 0.1667, 0.8333, 0.5081], ["N", 0.0, 0.0, 0.5081], ["N", 0.1667, 0.3333, 0.5081], ["N", 0.3333, 0.6667, 0.5081], ["N", 0.3333, 0.1667, 0.5081], ["N", 0.5, 0.5, 0.5081], ["N", 0.6667, 0.8333, 0.5081], ["N", 0.5, 0.0, 0.5081], ["N", 0.6667, 0.3333, 0.5081], ["N", 0.8333, 0.6667, 0.5081], ["N", 0.8333, 0.1667, 0.5081], ["Ga", 0.0, 0.5, 0.4681], ["Ga", 0.1667, 0.8333, 0.4681], ["Ga", 0.0, 0.0, 0.4681], ["Ga", 0.1667, 0.3333, 0.4681], ["Ga", 0.3333, 0.6667, 0.4681], ["Ga", 0.3333, 0.1667, 0.4681], ["Ga", 0.5, 0.5, 0.4681], ["Ga", 0.6667, 0.8333, 0.4681], ["Ga", 0.5, 0.0, 0.4681], ["Ga", 0.6667, 0.3333, 0.4681], ["Ga", 0.8333, 0.6667, 0.4681], ["Ga", 0.8333, 0.1667, 0.4681], ["N", 0.1667, 0.6667, 0.455], ["N", 0.3333, 1.0, 0.455], ["N", 0.1667, 0.1667, 0.455], ["N", 0.3333, 0.5, 0.455], ["N", 0.5, 0.8333, 0.455], ["N", 0.5, 0.3333, 0.455], ["N", 0.6667, 0.6667, 0.455], ["N", 0.8333, 1.0, 0.455], ["N", 0.6667, 0.1667, 0.455], ["N", 0.8333, 0.5, 0.455], ["N", 0.0, 0.8333, 0.455], ["N", 1.0, 0.3333, 0.455], ["Ga", 0.1667, 0.6667, 0.4149], ["Ga", 0.3333, 1.0, 0.4149], ["Ga", 0.1667, 0.1667, 0.4149], ["Ga", 0.3333, 0.5, 0.4149], ["Ga", 0.5, 0.8333, 0.4149], ["Ga", 0.5, 0.3333, 0.4149], ["Ga", 0.6667, 0.6667, 0.4149], ["Ga", 0.8333, 1.0, 0.4149], ["Ga", 0.6667, 0.1667, 0.4149], ["Ga", 0.8333, 0.5, 0.4149], ["Ga", 0.0, 0.8333, 0.4149], ["Ga", 1.0, 0.3333, 0.4149], ["N", 0.0, 0.5, 0.4018], ["N", 0.1667, 0.8333, 0.4018], ["N", 0.0, 0.0, 0.4018], ["N", 0.1667, 0.3333, 0.4018], ["N", 0.3333, 0.6667, 0.4018], ["N", 0.3333, 0.1667, 0.4018], ["N", 0.5, 0.5, 0.4018], ["N", 0.6667, 0.8333, 0.4018], ["N", 0.5, 0.0, 0.4018], ["N", 0.6667, 0.3333, 0.4018], ["N", 0.8333, 0.6667, 0.4018], ["N", 0.8333, 0.1667, 0.4018], ["Ga", 0.0, 0.5, 0.3617], ["Ga", 0.1667, 0.8333, 0.3617], ["Ga", 0.0, 0.0, 0.3617], ["Ga", 0.1667, 0.3333, 0.3617], ["Ga", 0.3333, 0.6667, 0.3617], ["Ga", 0.3333, 0.1667, 0.3617], ["Ga", 0.5, 0.5, 0.3617], ["Ga", 0.6667, 0.8333, 0.3617], ["Ga", 0.5, 0.0, 0.3617], ["Ga", 0.6667, 0.3333, 0.3617], ["Ga", 0.8333, 0.6667, 0.3617], ["Ga", 0.8333, 0.1667, 0.3617], ["N", 0.1667, 0.6667, 0.3486], ["N", 0.3333, 1.0, 0.3486], ["N", 0.1667, 0.1667, 0.3486], ["N", 0.3333, 0.5, 0.3486], ["N", 0.5, 0.8333, 0.3486], ["N", 0.5, 0.3333, 0.3486], ["N", 0.6667, 0.6667, 0.3486], ["N", 0.8333, 1.0, 0.3486], ["N", 0.6667, 0.1667, 0.3486], ["N", 0.8333, 0.5, 0.3486], ["N", 0.0, 0.8333, 0.3486], ["N", 1.0, 0.3333, 0.3486], ["H", 0.3333, 1.0, 0.3277], ["H", 0.1667, 0.1667, 0.3277], ["H", 0.3333, 0.5, 0.3277], ["H", 0.5, 0.8333, 0.3277], ["H", 0.6667, 0.6667, 0.3277], ["H", 0.6667, 0.1667, 0.3277], ["H", 0.8333, 0.5, 0.3277], ["H", 0.0, 0.8333, 0.3277], ["H", 1.0, 0.3333, 0.3277], ["Ga", 0.0003, 0.5019, 0.0002], ["Ga", 0.1664, 0.8362, 0.9982], ["Ga", 0.0008, 0.0031, 0.0022], ["Ga", 0.1722, 0.3353, 0.9993], ["Ga", 0.3392, 0.6724, 0.0001], ["Ga", 0.3364, 0.1671, 0.9987], ["Ga", 0.5005, 0.496, 0.0014], ["Ga", 0.6689, 0.8295, 0.0019], ["Ga", 0.5079, 0.0009, 0.9994], ["Ga", 0.6689, 0.3356, 0.0018], ["Ga", 0.8308, 0.664, 0.9988], ["Ga", 0.8375, 0.167, 0.9989], ["N", 0.169, 0.6701, 0.0117], ["N", 0.3369, 0.998, 0.0116], ["N", 0.171, 0.1694, 0.0132], ["N", 0.3357, 0.5034, 0.0128], ["N", 0.505, 0.8359, 0.0142], ["N", 0.5009, 0.3308, 0.0143], ["N", 0.6679, 0.6629, 0.0141], ["N", 0.832, 0.0006, 0.0139], ["N", 0.672, 0.169, 0.013], ["N", 0.8354, 0.5027, 0.0138], ["N", 0.9984, 0.8324, 0.0122], ["N", 0.0042, 0.3355, 0.0119], ["Ga", 0.1672, 0.6677, 0.0525], ["Ga", 0.334, 0.9998, 0.0522], ["Ga", 0.1682, 0.1679, 0.053], ["Ga", 0.3336, 0.5006, 0.0529], ["Ga", 0.5007, 0.8341, 0.0535], ["Ga", 0.4998, 0.3326, 0.0535], ["Ga", 0.6672, 0.6659, 0.0535], ["Ga", 0.8326, 0.0005, 0.0535], ["Ga", 0.6674, 0.1666, 0.0529], ["Ga", 0.8334, 0.5008, 0.0533], ["Ga", 0.9994, 0.8324, 0.0527], ["Ga", 0.0005, 0.3334, 0.0525], ["N", 0.0, 0.5, 0.0663], ["N", 0.1667, 0.8333, 0.0663], ["N", 0.0, 0.0, 0.0663], ["N", 0.1667, 0.3333, 0.0663], ["N", 0.3333, 0.6667, 0.0663], ["N", 0.3333, 0.1667, 0.0663], ["N", 0.5, 0.5, 0.0663], ["N", 0.6667, 0.8333, 0.0663], ["N", 0.5, 0.0, 0.0663], ["N", 0.6667, 0.3333, 0.0663], ["N", 0.8333, 0.6667, 0.0663], ["N", 0.8333, 0.1667, 0.0663], ["Ga", 0.0, 0.5, 0.1063], ["Ga", 0.1667, 0.8333, 0.1063], ["Ga", 0.0, 0.0, 0.1063], ["Ga", 0.1667, 0.3333, 0.1063], ["Ga", 0.3333, 0.6667, 0.1063], ["Ga", 0.3333, 0.1667, 0.1063], ["Ga", 0.5, 0.5, 0.1063], ["Ga", 0.6667, 0.8333, 0.1063], ["Ga", 0.5, 0.0, 0.1063], ["Ga", 0.6667, 0.3333, 0.1063], ["Ga", 0.8333, 0.6667, 0.1063], ["Ga", 0.8333, 0.1667, 0.1063], ["N", 0.1667, 0.6667, 0.1194], ["N", 0.3333, 1.0, 0.1194], ["N", 0.1667, 0.1667, 0.1194], ["N", 0.3333, 0.5, 0.1194], ["N", 0.5, 0.8333, 0.1194], ["N", 0.5, 0.3333, 0.1194], ["N", 0.6667, 0.6667, 0.1194], ["N", 0.8333, 1.0, 0.1194], ["N", 0.6667, 0.1667, 0.1194], ["N", 0.8333, 0.5, 0.1194], ["N", 0.0, 0.8333, 0.1194], ["N", 1.0, 0.3333, 0.1194], ["Ga", 0.1667, 0.6667, 0.1595], ["Ga", 0.3333, 1.0, 0.1595], ["Ga", 0.1667, 0.1667, 0.1595], ["Ga", 0.3333, 0.5, 0.1595], ["Ga", 0.5, 0.8333, 0.1595], ["Ga", 0.5, 0.3333, 0.1595], ["Ga", 0.6667, 0.6667, 0.1595], ["Ga", 0.8333, 1.0, 0.1595], ["Ga", 0.6667, 0.1667, 0.1595], ["Ga", 0.8333, 0.5, 0.1595], ["Ga", 0.0, 0.8333, 0.1595], ["Ga", 1.0, 0.3333, 0.1595], ["N", 0.0, 0.5, 0.1726], ["N", 0.1667, 0.8333, 0.1726], ["N", 0.0, 0.0, 0.1726], ["N", 0.1667, 0.3333, 0.1726], ["N", 0.3333, 0.6667, 0.1726], ["N", 0.3333, 0.1667, 0.1726], ["N", 0.5, 0.5, 0.1726], ["N", 0.6667, 0.8333, 0.1726], ["N", 0.5, 0.0, 0.1726], ["N", 0.6667, 0.3333, 0.1726], ["N", 0.8333, 0.6667, 0.1726], ["N", 0.8333, 0.1667, 0.1726], ["Ga", 0.0, 0.5, 0.2127], ["Ga", 0.1667, 0.8333, 0.2127], ["Ga", 0.0, 0.0, 0.2127], ["Ga", 0.1667, 0.3333, 0.2127], ["Ga", 0.3333, 0.6667, 0.2127], ["Ga", 0.3333, 0.1667, 0.2127], ["Ga", 0.5, 0.5, 0.2127], ["Ga", 0.6667, 0.8333, 0.2127], ["Ga", 0.5, 0.0, 0.2127], ["Ga", 0.6667, 0.3333, 0.2127], ["Ga", 0.8333, 0.6667, 0.2127], ["Ga", 0.8333, 0.1667, 0.2127], ["N", 0.1667, 0.6667, 0.2258], ["N", 0.3333, 1.0, 0.2258], ["N", 0.1667, 0.1667, 0.2258], ["N", 0.3333, 0.5, 0.2258], ["N", 0.5, 0.8333, 0.2258], ["N", 0.5, 0.3333, 0.2258], ["N", 0.6667, 0.6667, 0.2258], ["N", 0.8333, 1.0, 0.2258], ["N", 0.6667, 0.1667, 0.2258], ["N", 0.8333, 0.5, 0.2258], ["N", 0.0, 0.8333, 0.2258], ["N", 1.0, 0.3333, 0.2258], ["H", 0.3333, 1.0, 0.2467], ["H", 0.1667, 0.1667, 0.2467], ["H", 0.3333, 0.5, 0.2467], ["H", 0.5, 0.8333, 0.2467], ["H", 0.6667, 0.6667, 0.2467], ["H", 0.6667, 0.1667, 0.2467], ["H", 0.8333, 0.5, 0.2467], ["H", 0.0, 0.8333, 0.2467], ["H", 1.0, 0.3333, 0.2467], ["Ga", 0.0154, 0.3419, 0.6318], ["Nb", 0.2311, 0.7395, 0.6413], ["O", 0.7322, 0.9759, 0.9234], ["O", 0.2253, 0.7293, 0.8067], ["O", 0.9462, 0.4536, 0.6136], ["O", 0.4385, 0.8424, 0.9082], ["O", 0.5654, 0.0044, 0.9624], ["O", 0.8648, 0.1758, 0.6116], ["O", 0.6729, 0.3342, 0.9635], ["O", 0.1846, 0.4501, 0.816], ["O", 0.347, 0.1744, 0.9621], ["Nb", 0.8534, 0.5092, 0.9364], ["O", 0.547, 0.3554, 0.7928], ["Nb", 0.095, 0.8599, 0.9248], ["O", 0.9339, 0.8189, 0.7069], ["O", 0.5346, 0.6758, 0.9212], ["Nb", 0.7567, 0.1583, 0.8527], ["O", 0.78, 0.0258, 0.6624], ["O", 0.1328, 0.0284, 0.6643], ["O", 0.9834, 0.9397, 0.9188], ["O", 0.0802, 0.1404, 0.8543], ["O", 0.1403, 0.8521, 0.9605], ["Ga", 0.9064, 0.884, 0.7953], ["O", 0.2802, 0.6363, 0.61], ["O", 0.9538, 0.2897, 0.8537], ["Nb", 0.3364, 0.9045, 0.8267], ["O", 0.4766, 0.8138, 0.8147], ["Ga", 0.524, 0.4035, 0.8871], ["O", 0.4871, 0.5665, 0.6075], ["O", 0.198, 0.3602, 0.9614], ["O", 0.6817, 0.2354, 0.8311], ["Nb", 0.6105, 0.7798, 0.8326], ["Nb", 0.1444, 0.3286, 0.8478], ["O", 0.1705, 0.8002, 0.6121], ["O", 0.5466, 0.5858, 0.656], ["Nb", 0.3174, 0.6256, 0.8007], ["O", 0.7015, 0.4623, 0.6631], ["O", 0.0701, 0.0296, 0.7982], ["Ga", 0.4819, 0.421, 0.8211], ["O", 0.8189, 0.3461, 0.9212], ["O", 0.3364, 0.9308, 0.6554], ["O", 0.7206, 0.9819, 0.8396], ["O", 0.7726, 0.596, 0.6112], ["O", 0.7262, 0.4252, 0.7393], ["O", 0.0348, 0.3094, 0.7034], ["O", 0.5378, 0.7152, 0.8671], ["Ga", 0.6376, 0.6243, 0.944], ["O", 0.7189, 0.202, 0.7755], ["O", 0.5705, 0.4819, 0.8543], ["O", 0.4857, 0.0101, 0.6093], ["O", 0.2627, 0.4391, 0.8757], ["Nb", 0.3651, 0.5565, 0.6369], ["O", 0.1606, 0.5129, 0.6534], ["Ga", 0.1891, 0.4367, 0.6867], ["O", 0.7282, 0.1792, 0.7095], ["Nb", 0.7785, 0.8414, 0.7281], ["Nb", 0.9151, 0.0652, 0.9348], ["O", 0.2731, 0.6974, 0.8622], ["O", 0.9831, 0.6699, 0.9146], ["O", 0.4791, 0.5014, 0.7568], ["Nb", 0.004, 0.8355, 0.6729], ["O", 0.2088, 0.9543, 0.839], ["O", 0.8442, 0.1748, 0.9604], ["O", 0.4795, 0.3775, 0.7084], ["Nb", 0.4717, 0.6311, 0.7339], ["O", 0.4507, 0.2132, 0.8769], ["O", 0.8478, 0.8259, 0.7612], ["O", 0.77, 0.7804, 0.8189], ["O", 0.6279, 0.2979, 0.6108], ["O", 0.8572, 0.0218, 0.7145], ["O", 0.0472, 0.227, 0.9146], ["O", 0.6635, 0.7943, 0.9645], ["O", 0.0421, 0.2077, 0.6539], ["O", 0.8546, 0.7954, 0.6523], ["O", 0.3015, 0.134, 0.6117], ["O", 0.6143, 0.1917, 0.6556], ["Nb", 0.7618, 0.3758, 0.6398], ["O", 0.3306, 0.5676, 0.7078], ["Ga", 0.5942, 0.2166, 0.7971], ["O", 0.4759, 0.5917, 0.8139], ["O", 0.1921, 0.3512, 0.6133], ["Ga", 0.693, 0.1888, 0.9442], ["Ga", 0.1751, 0.0937, 0.8289], ["O", 0.3813, 0.7231, 0.9637], ["Nb", 0.4488, 0.1019, 0.6368], ["O", 0.4915, 0.1856, 0.7465], ["Ga", 0.513, 0.4172, 0.6724], ["Nb", 0.3667, 0.6671, 0.8874], ["Nb", 0.8617, 0.1663, 0.6892], ["Ga", 0.4968, 0.3137, 0.9451], ["O", 0.4565, 0.9711, 0.8578], ["O", 0.0228, 0.0419, 0.6144], ["O", 0.4304, 0.0442, 0.8027], ["Nb", 0.4558, 0.0661, 0.8913], ["O", 0.2422, 0.5514, 0.9179], ["O", 0.2988, 0.3883, 0.663], ["O", 0.8778, 0.3214, 0.66], ["O", 0.8025, 0.6386, 0.9602], ["O", 0.5069, 0.4752, 0.9642], ["O", 0.9876, 0.039, 0.9663], ["O", 0.9738, 0.5197, 0.9634], ["Ga", 0.6869, 0.231, 0.7414], ["Nb", 0.5433, 0.3714, 0.7437], ["O", 0.399, 0.2436, 0.6541], ["O", 0.7167, 0.8446, 0.6125], ["Nb", 0.5331, 0.8314, 0.9414], ["O", 0.6468, 0.4738, 0.9189], ["O", 0.3784, 0.3501, 0.9149], ["Nb", 0.2265, 0.3788, 0.9246], ["O", 0.669, 0.1329, 0.8856], ["O", 0.0775, 0.7139, 0.6651], ["O", 0.4005, 0.7244, 0.653], ["O", 0.5314, 0.1617, 0.925], ["O", 0.2578, 0.9509, 0.904], ["Ga", 0.6918, 0.6786, 0.6305], ["O", 0.3376, 0.6304, 0.7641], ["Nb", 0.1966, 0.1873, 0.6411], ["O", 0.604, 0.8234, 0.7426], ["O", 0.2942, 0.2882, 0.8273], ["O", 0.6398, 0.6643, 0.7133], ["Ga", 0.8515, 0.0178, 0.6293]]}, "definitions": "The barrier for holes is the channel's valence edge less the insulator's, and that for electrons is the insulator's conduction edge less the channel's. By our own rule, the glass's valence edge passes over one filled level for every 20 anions, which in oxides usually puts it 0.2 to 0.7 eV under the highest, and with nitrogen can put it further. Its conduction edge passes over up to as many empty levels that are spread over fewer than ten atoms.", "run_times": ["r²SCAN and HSE06 on the channel's crystal (4 atoms): 11 s on 16 vCPUs (Intel Xeon).", "melt, quench and vibrations of the glass with PET-MAD, 6 runs (105 atoms): 1,709 to 2,204 s each on 4 vCPUs (AMD EPYC, Intel Xeon).", "r²SCAN relaxation of the glass in the DFT code, 6 runs (105 atoms): 209 to 713 s each on 16 vCPUs (AMD EPYC).", "levels of the glass in the DFT code, once with HSE06 and twice with dielectric-dependent PBE0, 6 runs (105 atoms): 362 to 730 s each on 16 vCPUs (AMD EPYC, Intel Xeon).", "melt and quench of the insulator on the channel with PET-MAD, 10 runs (289 atoms): 791 to 2,173 s each on 16 vCPUs (AMD EPYC, Intel Xeon).", "r²SCAN relaxation of the stack in the DFT code, 10 runs (379 atoms): 375 to 1,860 s each on 16 vCPUs (AMD EPYC, Intel Xeon)."]}